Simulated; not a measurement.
{"formula": "Zr2NbC2", "space_group": "C2/m", "property": "Bader charges", "method": {"name": "r²SCAN, with Bader's analysis of the density", "program": "our DFT code", "known_error": "In our tests on over 100 crystals, our DFT code's and VASP's mean charges of an element differed by 0.01 e in the median, and by about 0.3 e at most, in perchlorates, where our DFT code's match a calculation with all the electrons."}, "notes": ["Sites are numbered by element in the order of the structure's list, and are given only where an element's atoms differ by 0.05 e or more.", "A Bader charge is not an oxidation state: in a salt it's usually smaller, and in an alloy it also counts how the atoms share the space.", "Our own script averages the atoms' charges, and gives any maximum of the density on a bond between two like atoms of a non-metal or metalloid to those atoms.", "Electrons between the atoms, as in an electride, count as an atom's unless the density has a maximum there."], "structure": {"cell": {"a": 10.424, "b": 4.762, "c": 6.457, "beta": 112.07}, "sites": [["Zr", "4i", 0.0146, 0, 0.2503], ["Zr", "4i", 0.3314, 0, 0.9118], ["Nb", "4i", 0.3471, 0, 0.4027], ["C", "4i", 0.1695, 0, 0.0882], ["C", "4i", 0.4986, 0, 0.7408]], "relaxed_in": "r²SCAN", "starting_structure": "a calculated one from the Alexandria database"}, "values": {"mean_charges_e": {"Zr": 1.71, "Nb": 0.76, "C": -2.09}, "charges_of_unlike_sites_e": {"Zr1": 1.63, "Zr2": 1.8}, "mean_basin_volumes_Å3": {"Zr": 13.5, "Nb": 19.2, "C": 14.0}}, "ground_state": {"method": "r²SCAN", "program": "our DFT code", "energy_above_hull_meV_per_atom": 81, "magnetic_order": "none"}, "run_times": {"this_property": ["Our DFT code, r²SCAN single point with Bader charges (10 atoms, 576 k-points): 16 s on 16 vCPUs (AMD EPYC)."]}}